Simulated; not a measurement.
{"formula": "BiSe2", "space_group": "C2/m", "property": "point defect", "of": {"defect": "F on Se's site", "site": ["Se", "4i", 0.3126, 0, 0.3795]}, "method": {"name": "HSE06 supercell at one k-point, with the atoms held where r²SCAN+rVV10 left them after a search in PBEsol, and corrected for its size", "program": "VASP 6.6.1, with our DFT code for the band gap and the permittivities, and pydefect 0.10.1 for the correction"}, "notes": ["Only the nearest neighbours are listed, so longer bonds may be left out.", "A shallow level's depth isn't the hybrid's own, since the model takes its mass and permittivity from the study in r²SCAN.", "The remaining notes are on the crystal's structure and ground state.", "A crystal with this formula and space group has been made, but this one began from another, predicted structure, and needn't have the same arrangement of atoms.", "The ground state's two gaps alone don't show whether spin–orbit coupling has inverted the bands.", "Without spin–orbit coupling, the gap in r²SCAN+rVV10 of a compound of Pb, Bi or Po can be far wider than the real one, as it is in PbTe and Bi₂Te₃.", "With spin–orbit coupling a gap in r²SCAN+rVV10 is usually too narrow, unless the bands are inverted, so it needn't be nearer the real one than the gap without."], "caution": "Some of these results are doubtful; see the notes after them.", "values": {"host_band_gap_eV": 0.79, "stable_charges": [1, 0], "transition_levels": [{"charges": "+1/0", "above_valence_band_eV": 0.79, "below_conduction_band_eV": 0.0, "kind": "shallow donor"}]}, "structure": {"cell": {"a": 10.944, "b": 4.174, "c": 9.276, "beta": 127.7}, "sites": [["Bi", "4i", 0.0419, 0, 0.3251], ["Se", "4i", 0.3126, 0, 0.3795], ["Se", "4i", 0.4181, 0, 0.0426]], "relaxed_in": "r²SCAN+rVV10", "starting_structure": "a calculated one from the Alexandria database"}, "ground_state": {"method": "r²SCAN+rVV10", "program": "our DFT code", "energy_above_hull_meV_per_atom": 41, "magnetic_order": "none"}, "notes_on_the_results": {"notes": ["Charges from +1 to −1 were calculated, in a supercell of 48 atoms whose images lie 10.9 Å apart. There, at one mean-value k-point, away from Γ, VASP relaxed twelve defect structures with PBEsol, and then, with r²SCAN+rVV10, the best at each charge that the defect held. A relaxation stops, often at its first step in the second functional, once it is predicted to gain under 4 meV more in the first or 8 meV in the second, and that gain is counted. One that runs out of steps may have up to 50 meV left. The size correction (after Kumagai and Oba) uses a static permittivity of 16 to 101 by axis, from our DFT code's perturbation theory with r²SCAN. That functional gives this crystal a direct gap of only 0.54 eV, so the permittivity is a rough one, from a coarse k-mesh that avoids the points of high symmetry. Of two sites it is on the one that is lowest at a charge of +1, by 0.82 eV in PBEsol. Its other charges were started only there, and on another site its levels may differ.", "VASP then ran HSE06 on three of the defect's structures and on the perfect cell, with the atoms held. Those are the states that were stable in r²SCAN or might become so, and the hybrid hasn't tested any other charge. The valence-band top is the perfect cell's highest level, moved by r²SCAN's step from its k-point to the true top, and the gap of 0.8 eV is HSE06's by our DFT code. These values leave out spin–orbit coupling, which narrows the ground state's gap by 0.36 eV.", "As the Fermi level rises through the gap, the defect's charge goes from +1 to 0. (+1/0) is shallow: no deeper state of its electron was found, and a hydrogen-like model with a calculated band mass of 0.18 free-electron masses binds it by under 0.01 eV. No negative state was found to be stable in the gap (though the crossing (+1/−1) lies only 0.28 eV inside the conduction band).", "Counting from the valence-band top, the study from r²SCAN+rVV10's energies, in the same gap, has (+1/0) shallow, under 0.01 eV from the conduction-band bottom by a hydrogen-like model.", "At a charge of +1, it has 3 Bi at 2.18 to 2.88 Å and 1 Se at 3.45 Å, where Se had 3 Bi at 2.68 to 3.01 Å and 1 Se at 3.26 Å, and lies 0.7 Å off the site.", "In HSE06 some of the charge is in a band at a charge of 0, so that state is left out.", "These further numbers aren't settled. A state at a charge of 0 isn't counted, since some of the charge is in a band. If it is counted, then by HSE06's own states, at +1, 0 and −1, (+1/0) lies 0.53 eV inside the conduction band. The energy of so spread an electron depends on the cell. At its one k-point, the perfect crystal's lowest empty level lies 0.66 eV above the conduction-band bottom, and the electron gains up to 0.10 eV by exchange with itself.", "The remaining notes are on the crystal's structure and ground state.", "Another structure of this formula, one from the Materials Project in space group C2/m too but with its atoms arranged differently, lies 26 meV per atom below the crystal."], "on_the_method": {"known_error": "Twenty donors' levels were 0.13 eV from measured ones on average, but the eight deeper than 0.1 eV were 0.3 off and the worst 1.2."}}, "run_times": {"this_property": ["Our DFT code, r²SCAN single point, 2 runs (6 atoms): 7 s (72 k-points) and 15 s (240 k-points) on 4 vCPUs (AMD EPYC).", "Our DFT code, r²SCAN single point with band energies (6 atoms, 160 k-points, bands at 226 k-points): 12 s on 16 vCPUs (AMD EPYC).", "Our DFT code, r²SCAN single point with band energies, 2 runs (6 atoms, 160 k-points): 14 s (bands at 60 k-points) and 18 s (bands at 101 k-points) on 4 vCPUs (AMD EPYC).", "Our DFT code, HSE06 single point with band energies (6 atoms, 108 k-points, bands at 9 k-points): 2.4 min on 16 vCPUs (Intel Xeon).", "Our DFT code, r²SCAN single point with band energies (6 atoms, 135 k-points, bands at 4 k-points): 14 s on 4 vCPUs (Intel Xeon).", "Our DFT code, r²SCAN DFPT permittivity and Born charges with their ground state (6 atoms, 60 k-points): 2.0 min on 16 vCPUs (Intel Xeon).", "Our DFT code, r²SCAN DFPT Γ-point phonons with their ground state (6 atoms, 60 k-points): 3.4 min on 16 vCPUs (Intel Xeon).", "pydefect, finite-size charge corrections, 16 runs: 2 to 5 s each on 4 vCPUs (Intel Xeon), summing to 46 s.", "Its runs, timed or not, include those on the perfect crystal, and the semilocal search for the defect's structures."]}}